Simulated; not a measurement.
{"formula": "TlBa2CuHgO5", "space_group": "I4mm", "property": "relaxed structure and formation energy", "method": {"name": "r²SCAN+U (U = 3 eV on Cu)", "program": "dft", "known_error": "On oxides, oxysalts and halides of mono- and divalent Cu in our tests, each left out of the fit of its elements' energies, it missed measured formation enthalpies by 0.02 eV per atom on average. Its competing phases and elements may have used any of our builds. Put on one zero, their energies agreed within 0.13 meV per atom in nine of ten, but about one magnetic run in fifty ended in another state."}, "notes": ["A learned potential took the relaxation's first steps, and DFT finished it. No distortion of lower symmetry was looked for, except any that an order of spins or orbitals brings, so the crystal may be unstable against one.", "The values with spin–orbit coupling rest on a further run, with no atom moved and the spins started along c. All the others leave it out.", "The hull is built from a list of measured and predicted phases of these elements, in the same method. Most of those were relaxed by a learned potential and then loosely by DFT, which in a few left the potential's cell as it was.", "The energies of the metals with a U, and of O₂, F₂ and Cl₂, each have a shift that is fitted to measured formation enthalpies.", "The states at the Fermi level are averaged over about 0.1 eV.", "A label such as Ba1 counts that element's sites, in the structure's order.", "Our list of phases has no other structure of this formula, so none was compared.", "r²SCAN+U can choose the wrong magnetic order, or give one to a crystal that really has none."], "caution": "Some of these results are doubtful; see the notes after them.", "structure": {"cell": {"a": 3.865, "c": 23.564}, "sites": [["Tl", "2a", 0, 0, 0], ["Ba", "2a", 0, 0, 0.2171], ["Ba", "2a", 0, 0, 0.3834], ["Cu", "2a", 0, 0, 0.803], ["Hg", "2a", 0, 0, 0.5938], ["O", "2a", 0, 0, 0.5085], ["O", "2a", 0, 0, 0.6775], ["O", "2a", 0, 0, 0.9083], ["O", "4b", 0, 0.5, 0.297]], "relaxed_in": "r²SCAN+U (U = 3 eV on Cu)", "before_relaxation": {"source": "a calculated one from the Materials Project", "space_group": "I4mm", "cell": {"a": 3.911, "c": 24.055}, "sites": [["Tl", "2a", 0, 0, 0], ["Ba", "2a", 0, 0, 0.2183], ["Ba", "2a", 0, 0, 0.3841], ["Cu", "2a", 0, 0, 0.8052], ["Hg", "2a", 0, 0, 0.5946], ["O", "2a", 0, 0, 0.5098], ["O", "2a", 0, 0, 0.6781], ["O", "2a", 0, 0, 0.9078], ["O", "4b", 0, 0.5, 0.2975]]}}, "values": {"formation_energy_eV_per_atom": -1.603, "energy_above_hull_meV_per_atom": 78, "band_gap_eV": 0.0, "states_at_fermi_level_per_eV_per_atom": 0.16, "unenhanced_sommerfeld_coefficient_mJ_per_K2_per_mol_of_atoms": 0.38, "density_g_per_cm3": 7.77, "volume_Å3_per_atom": 17.6, "magnetic_order": "antiferromagnetic", "kind_of_order_is_decided_in_this_method": false, "net_moment_μB_per_formula_unit": 0.0, "formation_energy_with_spin_orbit_eV_per_atom": -1.599, "band_gap_with_spin_orbit_eV": 0.0, "states_at_fermi_level_with_spin_orbit_per_eV_per_atom": 0.16, "dimensions_of_bonding": 3, "is_polar": true, "nearest_neighbours_Å": {"Cu–O": 1.94, "Hg–O": 1.97, "Tl–O": 2.16, "Ba–O": 2.7}, "neighbours": {"Tl": "5 O (1 at 2.16 and 4 at 2.74 Å) [TlO₅ square pyramid]", "Ba1": "8 O (4 at 2.70 and 4 at 2.89 Å)", "Ba2": "9 O (4 at 2.80, 4 at 2.81 and 1 at 2.95 Å)", "Cu": "5 O (4 at 1.94 and 1 at 2.48 Å) [1 more O at 2.96 Å]", "Hg": "2 O at 1.97 and 2.01 Å (180° apart)", "O1": "1 Hg at 2.01 Å, 4 Tl at 2.74 Å and 1 Ba at 2.95 Å", "O2": "1 Hg at 1.97 Å and 4 Ba at 2.89 Å", "O3": "1 Tl at 2.16 Å, 1 Cu at 2.48 Å (Tl–O–Cu 180°) and 4 Ba at 2.80 Å", "O4": "2 Cu at 1.94 Å (172° apart) and 4 Ba (2 at 2.70 and 2 at 2.81 Å)"}, "shortest_distances_of_other_pairs_Å": {"Ba–Cu": 3.32, "Tl–Hg": 3.52, "Tl–Tl": 3.86, "Ba–Ba": 3.86, "Cu–Cu": 3.86, "Hg–Hg": 3.86, "Tl–Ba": 3.88, "Ba–Hg": 3.99}, "lowest_mixture_of_other_formulas": [{"formula": "Ba2CuHgO4", "space_group": "P4/mmm", "share_of_atoms": 0.667, "formation_energy_eV_per_atom": -1.891, "structure_is_from": "the Materials Project"}, {"formula": "Tl4O3", "space_group": "P2_1/m", "share_of_atoms": 0.117, "formation_energy_eV_per_atom": -0.791, "structure_is_from": "the Materials Project"}, {"formula": "Tl2BaO4", "space_group": "Pnma", "share_of_atoms": 0.117, "formation_energy_eV_per_atom": -1.528, "structure_is_from": "the Materials Project"}, {"formula": "BaHgO2", "space_group": "R-3m", "share_of_atoms": 0.067, "formation_energy_eV_per_atom": -1.852, "structure_is_from": "the Materials Project"}, {"formula": "CuO", "space_group": "C2/c", "share_of_atoms": 0.033, "formation_energy_eV_per_atom": -0.813, "structure_is_from": "the Materials Project"}], "energy_above_that_mixture_meV_per_atom": 78}, "notes_on_the_results": {"notes": ["Through its 5 O, Tl shares edges with 4 Tl and 4 Ba, and corners with 4 Tl (Tl–O–Tl 172°) and 1 Cu. Through its 8 O, Ba1 shares faces with 5 Ba, edges with 4 Cu, and corners with 8 Ba. Through its 9 O, Ba2 shares faces with 5 Ba and 4 Cu, edges with 4 Tl, and corners with 8 Ba. Through its 5 O, Cu shares faces with 4 Ba, edges with 4 Ba, and corners with 1 Tl and 4 Cu (Cu–O–Cu 172°). That count leaves out Hg.", "The formation energy is relative to hcp Tl, bcc Ba, Cu's fitted energy, solid Hg and O₂'s fitted energy.", "The relaxed crystal is itself among the listed phases, one from the Materials Project, and the Materials Project or the COD lists a sample in its space group.", "The magnetic order is undecided, since the lowest states are too close to rank with confidence.", "Occupations of the d shells' natural orbitals, out of 1 for each spin, with U = 3 eV on Cu: Cu, majority 1.00 × 3, 0.98, 0.89 and minority 1.00 × 3, 0.97, 0.48.", "The electrons with a U may settle in several states, and this is the lowest that a search found in this cell.", "Its electrons could fill whole bands, but these overlap the next by at least 0.70 eV.", "The crystal comes out as a metal with its U, which suits insulators: a U favours moments, and an order of charges or orbitals that would open a gap can be missed."]}, "run_times": {"relaxation_and_ground_state": ["r²SCAN+U single point, 9 runs: from 9 s (10 atoms, 49 k-points, spin-polarised) to 34 s (10 atoms, 256 k-points, spin-polarised, light settings) on 4 vCPUs (AMD EPYC), summing to 3.3 min.", "r²SCAN+U single point, 8 runs (spin-polarised): from 10 s (10 atoms, 8×8×8 k-mesh, light settings) to 73 s (40 atoms, 128 k-points, light settings) on 16 vCPUs (AMD EPYC), summing to 4.0 min.", "r²SCAN+U search for the lowest filling of the orbitals, 2 runs (spin-polarised, light settings): 16 s (10 atoms, 25 k-points) and 47 s (20 atoms, 16 k-points) on 4 vCPUs (AMD EPYC).", "r²SCAN+U relaxation, 2 runs (10 atoms, 256 k-points, spin-polarised, 6 steps): 20 to 28 s each on 16 vCPUs (AMD EPYC).", "r²SCAN+U single point with band energies (20 atoms, 392 k-points, bands at 77 k-points, spin-polarised): 62 s on 16 vCPUs (AMD EPYC).", "r²SCAN+U single point with density of states (20 atoms, 98 k-points, 784-point k-mesh for the density of states, spin-polarised): 48 s on 16 vCPUs (AMD EPYC).", "r²SCAN+U+SOC single point with density of states (20 atoms, 98 k-points, 784-point k-mesh for the density of states): 1.7 min on 16 vCPUs (AMD EPYC).", "Together these used 2.5 vCPU-hours."]}}